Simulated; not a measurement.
{"formula": "SrCuScS3", "space_group": "Cmcm", "property": "point defect", "of": {"defect": "Fe on Sc's site"}, "method": {"name": "HSE06 supercell at one k-point, with the atoms held where r²SCAN left them after a search in PBEsol, and corrected for its size", "program": "VASP 6.6.1, with our DFT code for the band gap and the permittivities, and pydefect 0.10.1 for the correction", "known_error": "Twelve levels of V to Ni in five semiconductors, none an oxide or halide, lay 0.2 eV too near the valence band on average and up to 0.75."}, "notes": ["Charges from +1 to −3 were calculated, in a supercell of 60 atoms whose images lie 9.7 Å apart. There, at one mean-value k-point, away from Γ, VASP relaxed 26 defect structures with PBEsol, and then, with r²SCAN, the best at each charge that the defect held. A relaxation stops, often at its first step in the second functional, once it is predicted to gain under 4 meV more in the first or 8 meV in the second, and that gain is counted. One that runs out of steps may have up to 50 meV left. The size correction (after Kumagai and Oba) uses a static permittivity of 13 to 21 by axis.", "VASP then ran HSE06 on four of the defect's structures and on the perfect cell, with the atoms held. Those are the states that were stable in r²SCAN or might become so, with any other spin that lay lowest in PBEsol but that neither of the two could hold, and the hybrid hasn't tested any other charge. The valence-band top is the perfect cell's highest level, moved by r²SCAN's step from its k-point to the true top, and the gap of 1.9 eV is HSE06's by our DFT code.", "Where Fe has a partly filled d or f shell, its levels are less sure, since its structures and spins come from semilocal functionals, and a hybrid too can misplace such a shell.", "Only the nearest neighbours are listed, so longer bonds may be left out.", "The remaining notes are on the crystal's structure and ground state.", "r²SCAN puts Cu's and Ag's filled d levels too high, so such a compound's gap is typically 0.6 to 1.1 eV too narrow, and can close."], "values": {"host_band_gap_eV": 1.89, "stable_charges": [0, -1], "transition_levels": [{"charges": "0/-1", "above_valence_band_eV": 0.38, "below_conduction_band_eV": 1.5}]}, "structure": {"cell": {"a": 3.827, "b": 12.906, "c": 9.744}, "sites": [["Sr", "4c", 0, 0.2522, 0.25], ["Cu", "4c", 0, 0.5292, 0.25], ["Sc", "4a", 0, 0, 0], ["S", "4c", 0, 0.9275, 0.25], ["S", "8f", 0, 0.3679, 0.5587]], "relaxed_in": "r²SCAN", "starting_structure": "a calculated one, made by putting other elements into a structure from the Materials Project or the Crystallography Open Database and relaxing it with the learned potential PET-OMat"}, "ground_state": {"method": "r²SCAN", "program": "our DFT code", "energy_above_hull_meV_per_atom": 0, "magnetic_order": "none"}, "notes_on_the_results": {"notes": ["As the Fermi level rises through the gap, the defect's charge goes from 0 to −1. (0/−1) lies 0.38 eV above the valence-band top and 1.50 eV below the conduction-band bottom. No positive state was found to be stable in the gap.", "Counting from the valence-band top, the study from r²SCAN's energies, in the same gap, has (0/−1) at 0.87 eV.", "At a charge of −1, with four unpaired electrons and 94% of the atoms' spin on one Fe, it has 6 S at 2.54 to 2.64 Å and 4 Cu at 3.13 Å, where Sc had 6 S at 2.62 Å and 4 Cu at 3.12 Å. At a charge of 0, with five unpaired electrons and 85% of the atoms' spin on one Fe, it has 6 S at 2.56 Å and 4 Cu at 3.12 Å, where Sc had 6 S at 2.62 Å and 4 Cu at 3.12 Å.", "In HSE06 some of the charge is in a band at a charge of −2 and −3, so those are left out."]}, "run_times": {"this_property": ["Our DFT code, r²SCAN single point (12 atoms, 48 k-points): 9 s on 4 vCPUs (Intel Xeon).", "Our DFT code, HSE06 single point with band energies (12 atoms, 96 k-points, bands at 1 k-point): 73 s on 16 vCPUs (AMD EPYC).", "Our DFT code, r²SCAN single point with band energies (12 atoms, 96 k-points, bands at 4 k-points): 16 s on 4 vCPUs (Intel Xeon).", "Our DFT code, r²SCAN DFPT Γ-point phonons, permittivity and Born charges with their ground state (12 atoms, 96 k-points, further k-points of its own for the field's response): 53 s on 16 vCPUs (AMD EPYC).", "pydefect, finite-size charge corrections, 30 runs: 1 to 3 s each on 4 vCPUs, summing to 71 s.", "Its runs, timed or not, include those on the perfect crystal, and the semilocal search for the defect's structures."]}}